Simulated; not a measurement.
{"property": "capture of carriers at a defect's level", "host": "crystalline InGaZnO₄, with Ga and Zn ordered in rows", "formula": "InGaZnO4", "space_group": "P2/m", "defect": "Hf on a site of In next to an interstitial F", "symbol": "Hf_In–F_i", "level": "(+1/0)", "lies_on": "site 1 of In's 2 kinds (6 O at a mean 2.19 Å in the crystal)", "method": "Every value is calculated by DFT, and not measured, in our plane-wave PAW DFT code. Each is under its method's name: the screened hybrid HSE06; DD-r²SCAN, which is r²SCAN with a share of 1/ε∞ = 0.247 of unscreened exact exchange; the middle-range hybrid HISS; or plain r²SCAN, whose gap is too narrow. The cell has 168 sites, on r²SCAN's lattice, with one mean-value k-point and smooth cutoffs centred on 510 eV (HSE06 and HISS) and 570 eV (DD-r²SCAN and r²SCAN). Each charge's start came from a search of many sites, shapes and spins in r²SCAN and HSE06, on an earlier build. HSE06 relaxed those starts. To find two states that a downhill path joins, one charge's structure is then given the other charge and relaxed. Each method relaxed both states at those spins, and followed each along the line through the minima, with closed shells kept unpolarised. Lower electronic states were searched for at both minima's structures, and not at the other points. The points take a looser SCF tolerance than the default, which moved a test's energy by under 0.2 meV. Where the carrier leaves its orbital on the defect, the difference of the two curves is extended as a straight line. Levels have Kumagai and Oba's correction (Phys. Rev. B 89, 195205), and count from that method's own band edges. The ions beyond the cell are added, as a second vibration that a point charge displaces, to the relaxation energies, Huang–Rhys factors, light, barriers and cross-sections. Cross-sections follow Alkauskas, Yan and Van de Walle (Phys. Rev. B 90, 075202), on each method's anharmonic curves. All take HSE06's electron–phonon coupling with the bands within 26 meV of the edge, uncorrected for the cell's charge, and a point charge's Sommerfeld factor at HSE06's harmonic mean mass. That analysis is by our own code. There is no spin–orbit coupling, dispersion term, vibrational entropy or narrowing of the gap by vibrations.", "lab_check": {"result": "This kind missed most of the marks that were set before it was compared with measurements. Only its levels passed. The figures are HSE06's, mostly for Si, Ge and GaN, and no gate oxide or silicon nitride was checked.", "levels": "Passed in HSE06 and DD-r²SCAN, and missed in the other two. 55 of 57 were found, and missed by 0.13 eV on average (10% of the gap), and by up to 0.67. DD-r²SCAN's missed by 0.13, HISS's by 0.18 and r²SCAN's by 0.28. Differences within a host missed by 0.14 eV, which is 90% of their mean size, though those over 0.2 eV had the right sign in 93% of pairs. The only three in oxides (Ga₂O₃ and ZnO) were all about 0.4 eV too shallow (34 to 71% of their depth). HSE06's gaps of GaN and AlN are 8% too narrow, and the other hybrids' 5 to 16% too wide. Oxides' gaps may be further off.", "relaxation_energies": "Missed. 20 were too large by 0.17 eV on average (53% of the measured mean), as an offset and not a factor, and the other hybrids' were larger still. In GaN about 0.07 eV of that comes from how the measured ones are defined. Changes within a host were good to 28%, and those over 0.1 eV had the right sign in 96% of pairs. Ten phonon energies were 37% too low, largely as they leave out the ions beyond the cell.", "light": "Missed. All 16 energies were too low, by 0.45 eV on average (17%; DD-r²SCAN's missed by 12% and HISS's by 11%) and by up to 1.3 in ZnO, though changes over 0.2 eV within a host all had the right sign. Ten widths in GaN were within 11% on average, but their order was unreliable.", "cross_sections": "Missed badly. 30 of 44 got a value. The 16 that release under three times their relaxation energy were off by a median factor of 10, and by up to 10⁵. The other 14 were off by a median factor of about 6,000, and by up to 10¹⁰ or more, nearly all too low, as were all 7 at attractive centres.", "barriers": "Missed. The cross-sections' own had a value for only 11, which missed by 0.02 eV on average, or as much as their size. Of the 16 classical barriers on the curves, 8 were under 0.1 eV, and the rest were 0.12 to 2.3 eV. So a high barrier or a small cross-section here doesn't show that the real capture is slow."}, "known_error": "A random sample, of 69 levels of 25 defects, was repeated in HSE06 in a cell about twice as large, at one k-point. In gaps over 2 eV the levels moved by 0.3% of the gap on average, the relaxation energies by 1.5% of their mean and the barriers by 5% of theirs. In narrower gaps those were 1.3%, 7% and 27%, the last mostly in a few cases. Cross-sections typically moved under twofold, but at worst by over 10⁵ (in Ge). By the later, fuller set of those repeats, about one in nine distances between the minima, and one in seven Huang–Rhys factors, moved by 10% or more. Searching 26 crossings in all coordinates changed their barriers by about 20% of their mean, and lowered 5 by over 0.1 eV. In a small cell, VASP's HSE06 repeated 172 sums of the two relaxation energies to 0.3% of their mean in the wider gaps, and to 0.5% in the narrower. In one more it ended in another electronic state, and was 55% higher. A barrier that rests on an extended curve is rough. Searching 61 defects again, with three times the random moves, found a lower state at 7 of their 183 stable charges (4%).", "definitions": "Q is the mass-weighted distance along the straight line from the higher charge's minimum (x = 0) to the lower's (x = 1). A charge's relaxation energy is its energy at the other's structure above its own minimum. Its phonon energy is from the cell's curvature along Q about that minimum, and its Huang–Rhys factor counts the phonons in its relaxation. A barrier on the curves is the least classical energy at which the two states meet, with the carrier at its band's edge. Tunnelling or a crossing off the line can make a real activation energy far lower, and a repulsive centre's field adds to it. Marcus's is (released − λ)²/4λ, for the mean relaxation energy λ, where the two are within twofold. A capture is inverted if it releases more than the final charge's relaxation energy. Light's energies are vertical ones, between the level and that band's edge. They're given where they lie in the gap and both charges keep the carrier on the defect, and don't show that it glows. A width is at half height, for a Gaussian. It takes one vibration along the line for all those in the cell, and so is narrower than they would give wherever soft and stiff ones both take part. A cross-section is for direct capture by many phonons alone, into one final structure, and is the coefficient over √(3kT/m), with the density-of-states mass. It leaves out capture through excited or hydrogen-like states, other vibrations, Auger capture and light, so a real one can be far larger. The carrier is taken to be in its band, though many oxides trap holes by themselves. A host's atom between the sites, with an empty site beside it, has sometimes just swung aside by about 1 Å, with its bonds whole. A small v is a vacancy.", "notes_with_values_in_HSE06_unless_they_name_another_method": ["Some of these results are doubtful; see the notes after them."], "band_gap_eV": {"HSE06": 3.02, "DD-r²SCAN": 4.08, "HISS": 4.04, "r²SCAN": 1.79}, "level_above_valence_band_eV": {"HSE06": 1.3, "DD-r²SCAN": 1.96, "HISS": 1.88, "r²SCAN": 0.36}, "distance_between_the_minima_u½Å": {"HSE06": 3.72, "DD-r²SCAN": 3.78, "HISS": 3.87, "r²SCAN": 3.63}, "longest_move_of_an_atom_Å": {"HSE06": 0.22, "DD-r²SCAN": 0.21, "HISS": 0.22, "r²SCAN": 0.24}, "part_of_each_relaxation_energy_from_ions_beyond_the_cell_eV": 0.26, "states": [{"charge": 1, "net_spin_μB": 1, "structure_in_HSE06": "One F lies between the sites, with 4 O at 1.98 to 2.54 Å, 1 Hf at 2.02 Å and 1 Ga at 2.30 Å. One Hf lies 0.52 Å from a 6-fold site of In, with 1 F at 2.02 Å and 6 O at 2.06 to 2.27 Å. Those two atoms are 2.02 Å apart.", "relaxation_is_a_rough_one_from_an_extended_curve_in": "r²SCAN", "relaxation_energy_eV": {"HSE06": 1.39, "DD-r²SCAN": 1.56, "HISS": 1.64, "r²SCAN": 1.18}, "phonon_energy_meV": {"HSE06": 28, "DD-r²SCAN": 28, "HISS": 28, "r²SCAN": 26}, "Huang_Rhys_factor": {"HSE06": 44.0, "DD-r²SCAN": 50.0, "HISS": 53.0, "r²SCAN": 40.0}}, {"charge": 0, "net_spin_μB": 0, "structure_in_HSE06": "One O lies between the sites, with 1 Ga at 1.90 Å, 2 In at 2.11 to 2.12 Å and 1 F at 2.27 Å. One F lies between the sites, with 1 Hf at 1.96 Å, 1 Ga at 2.23 Å, 6 O at 2.27 to 2.71 Å, 1 In at 2.83 Å and 1 Zn at 2.83 Å. One Hf lies 0.51 Å from a 6-fold site of In, with 1 F at 1.96 Å and 6 O at 2.07 to 2.28 Å. A 4-fold site of O is empty, 1.21 Å from the O, 1.10 Å from the F and 2.66 Å from the Hf.", "relaxation_energy_eV": {"HSE06": 1.7, "DD-r²SCAN": 1.75, "HISS": 1.81, "r²SCAN": 1.51}, "phonon_energy_meV": {"HSE06": 30, "DD-r²SCAN": 30, "HISS": 30, "r²SCAN": 28}, "Huang_Rhys_factor": {"HSE06": 52.0, "DD-r²SCAN": 53.0, "HISS": 55.0, "r²SCAN": 48.0}}], "electron_capture": {"reaction": "Hf_In–F_i(+1) + e⁻ → Hf_In–F_i(0)", "centre": "attractive", "energy_released_eV": {"HSE06": 1.72, "DD-r²SCAN": 2.13, "HISS": 2.17, "r²SCAN": 1.43}, "barrier_on_the_curves_eV": {"HSE06": 0.0, "DD-r²SCAN": 0.02, "HISS": 0.02, "r²SCAN": 0.0}, "Marcus's_barrier_eV": {"HSE06": 0.0, "DD-r²SCAN": 0.03, "HISS": 0.03, "r²SCAN": 0.0}, "emitted_light_eV": {"DD-r²SCAN": 0.38, "HISS": 0.35}, "absorbed_light_that_frees_the_carrier_eV": {"DD-r²SCAN": 3.69, "HISS": 3.81}, "doubts_on_the_cross_section": "The coupling along the line is very weak, as it is where symmetry forbids it, so other vibrations, or a band just past the edge, may carry the capture. An attractive centre often captures much faster through its hydrogen-like states.", "direct_multiphonon_cross_section_at_300_K_cm²": {"HSE06": 3.6e-16, "DD-r²SCAN": 2.3e-16, "HISS": 2.5e-16, "r²SCAN": 3.3e-16}, "its_range_among_the_hybrids_in_decades": 0.2, "in_HSE06": {"coupling_eV_per_u½Å": 0.002, "coupling_taken_at": "Hf_In–F_i(0)", "Sommerfeld_factor_at_300_K": 6.9, "coefficient_at_300_K_cm³_per_s": 8.4e-09, "cross_section_cm²": {"150 K": 8.7e-16, "450 K": 2.1e-16}, "its_activation_energy_near_300_K_eV": -0.04}}, "hole_capture": {"reaction": "Hf_In–F_i(0) + h⁺ → Hf_In–F_i(+1)", "centre": "neutral", "energy_released_eV": {"HSE06": 1.3, "DD-r²SCAN": 1.96, "HISS": 1.88, "r²SCAN": 0.36}, "barrier_rests_on_an_extended_curve_in": "DD-r²SCAN, HISS and r²SCAN", "barrier_on_the_curves_eV": {"HSE06": 0.0, "DD-r²SCAN": 0.03, "HISS": 0.01}, "Marcus's_barrier_eV": {"HSE06": 0.01, "DD-r²SCAN": 0.01, "HISS": 0.0, "r²SCAN": 0.18}, "emitted_light_eV": {"DD-r²SCAN": 0.4, "HISS": 0.23}, "absorbed_light_that_frees_the_carrier_eV": {"HSE06": 3.0, "DD-r²SCAN": 3.71, "HISS": 3.69}, "doubts_on_the_cross_section": "The coupling along the line is very weak, as it is where symmetry forbids it, so other vibrations, or a band just past the edge, may carry the capture.", "direct_multiphonon_cross_section_at_300_K_cm²": {"HSE06": 2.9e-17, "DD-r²SCAN": 1.3e-17, "HISS": 2.3e-17, "r²SCAN": 5.8e-20}, "its_range_among_the_hybrids_in_decades": 0.3, "in_HSE06": {"coupling_eV_per_u½Å": 0.0008, "coupling_taken_at": "Hf_In–F_i(+1)", "Sommerfeld_factor_at_300_K": 1.0, "coefficient_at_300_K_cm³_per_s": 2.4e-10, "cross_section_cm²": {"150 K": 4.9e-17, "450 K": 2.1e-17}, "its_activation_energy_near_300_K_eV": -0.02}}, "agreement_between_methods": {"the_level_lies": {"in the gap's lower half": "HSE06, DD-r²SCAN, HISS and r²SCAN"}, "the_lower_barrier_on_the_curves_is": {"neither, within 0.05 eV or both too high": "HSE06, DD-r²SCAN and HISS", "the electron's": "r²SCAN"}, "the_electron's_capture_is": {"inverted": "HSE06, DD-r²SCAN and HISS", "not inverted": "r²SCAN"}, "the_hole's_capture_is": {"not inverted": "HSE06 and r²SCAN", "inverted": "DD-r²SCAN and HISS"}, "range_of_λ_among_the_hybrids_as_percent_of_its_mean": 11}, "atoms_in_HSE06": {"orbital_that_takes_the_carrier": "By Löwdin's projections at x = 0.5 and one k-point, which can make like atoms differ, it has 74% on O1 (mostly p) and 10% on F1 (mostly p), and 2% on the half of the atoms that is furthest from the defect.", "bonds_and_near_distances_that_change_most_Å_from_+1_to_0": ["Ga1–O1 2.101 → 1.901", "Ga1–O9 2.032 → 2.200", "O12–In1 2.158 → 2.239", "In2–O1 2.188 → 2.112", "O13–In2 2.158 → 2.232", "Ga1–F1 2.304 → 2.230"], "columns": "atom | place at x = 0, in Å from the defect's middle | move to x = 1, in Å | moments at x = 0 and 1, in μB | Bader charges likewise", "nearest_atoms": ["F1 | -0.49 -0.27 -0.84 | 0.06 0.08 0.01 | 0.15 0.00 | -0.73 -0.80", "Hf1 | 0.49 0.27 0.84 | 0.00 0.01 0.00 | 0.00 0.00 | 2.78 2.77", "O1 | -2.18 -1.29 -1.00 | -0.15 -0.10 -0.12 | 0.77 0.00 | -0.78 -1.27", "O2 | 2.19 1.25 1.50 | 0.01 0.00 0.00 | 0.00 0.00 | -1.36 -1.36", "O3 | -1.38 1.05 1.32 | -0.01 0.00 -0.01 | 0.00 0.00 | -1.33 -1.34", "O4 | 0.23 -1.75 1.32 | -0.01 0.00 -0.02 | 0.00 0.00 | -1.34 -1.34", "O5 | 1.99 -0.67 -0.48 | 0.03 -0.01 0.00 | 0.00 0.00 | -1.33 -1.33", "O6 | 0.44 2.04 -0.48 | 0.01 0.04 0.00 | 0.00 0.00 | -1.33 -1.33", "O7 | 0.45 0.24 3.11 | 0.00 0.00 0.01 | 0.00 0.00 | -1.36 -1.37", "Ga1 | -1.39 -0.82 -2.89 | -0.04 -0.03 0.18 | 0.01 0.00 | 2.02 2.01", "O8 | 0.24 0.12 -3.12 | -0.03 -0.02 0.01 | 0.00 0.00 | -1.30 -1.30", "In1 | -3.08 0.14 0.39 | 0.04 -0.06 -0.16 | 0.00 0.00 | 2.00 1.98", "In2 | -1.40 -2.79 0.40 | -0.03 0.06 -0.16 | 0.00 0.00 | 1.99 1.98", "O9 | -1.35 -0.79 -4.92 | -0.02 -0.01 0.02 | 0.00 0.00 | -1.34 -1.34", "O10 | -4.72 -0.81 -0.65 | -0.10 0.01 -0.01 | 0.02 0.00 | -1.30 -1.30", "O11 | -3.04 -3.74 -0.66 | -0.04 -0.10 -0.01 | 0.02 0.00 | -1.30 -1.30", "O12 | -4.66 1.12 1.49 | 0.05 -0.02 -0.03 | 0.00 0.00 | -1.33 -1.33", "O13 | -1.36 -4.65 1.48 | 0.00 0.05 -0.03 | 0.00 0.00 | -1.33 -1.33"]}, "curves_in_HSE06": {"columns": "x | Q in u½Å | the cell's energy in eV above its own minimum, of Hf_In–F_i(+1) | of Hf_In–F_i(0). Brackets mark a point that the curve leaves out, as one charge's electrons are changing their state there or before it, and a dash one that wasn't obtained.", "points": ["-1.32 | -4.92 | 2.622 | –", "-0.99 | -3.69 | 1.417 | (4.880)", "-0.66 | -2.47 | 0.613 | (3.788)", "-0.33 | -1.24 | 0.149 | 2.540", "0.00 | 0.00 | 0.000 | 1.434", "0.25 | 0.93 | 0.080 | 0.807", "0.50 | 1.86 | 0.311 | 0.359", "0.75 | 2.79 | 0.678 | 0.090", "1.00 | 3.72 | 1.134 | 0.000", "1.31 | 4.88 | (1.476) | 0.141", "1.64 | 6.11 | – | 0.602", "1.98 | 7.35 | – | 1.401", "2.33 | 8.67 | – | 2.599"]}, "host_crystal": {"primitive_cell_Å": ["6.6346 0.0248 0.0275", "-1.6479 2.8543 0.0000", "1.6985 0.9806 8.6074"], "supercell_matrix": [[-2, -3, 1], [0, 3, -1], [-1, -3, -1]], "nearest_image_Å": 13.2, "means_over_directions_in_r²SCAN": {"optical_permittivity": 4.05, "static_permittivity": 11.9, "mean_longitudinal_optical_phonon_meV": 70}, "masses_of_one_band_and_valley_in_HSE06": {"electron": {"density_of_states": 0.25, "harmonic_mean": 0.25}, "hole": {"density_of_states": 2.1, "harmonic_mean": 1.7}}}, "notes_on_the_results": {"notes_with_values_in_HSE06_unless_they_name_another_method": ["This Hf_In–F_i(0) lies 0.50 eV above the lowest that was found at that charge, and so is metastable. The level between the two charges' lowest states is at 0.80 eV from the valence band's edge."]}, "run_times": ["HSE06 relaxation and search for lower electronic states in our DFT code, 4 runs (169 atoms): 25 to 47 s each on one H100.", "HSE06 in our DFT code: both charges' relaxations, the points of both curves, and the searches for lower electronic states (169 atoms): 227 s on one H100.", "HSE06 relaxation of the perfect supercell, and band edges in the primitive cell, in our DFT code (168 atoms): 20 s on one H200.", "HSE06 electron–phonon couplings with the band edges in our DFT code (169 atoms): 173 s on one H100.", "DD-r²SCAN in our DFT code: both charges' relaxations, the points of both curves, and the searches for lower electronic states (169 atoms): 383 s on one H100.", "DD-r²SCAN relaxation of the perfect supercell, and band edges in the primitive cell, in our DFT code (168 atoms): 20 s on one H200.", "HISS in our DFT code: both charges' relaxations, the points of both curves, and the searches for lower electronic states (169 atoms): 364 s on one H100.", "HISS relaxation of the perfect supercell, and band edges in the primitive cell, in our DFT code (168 atoms): 41 s on one H200.", "r²SCAN in our DFT code: both charges' relaxations, the points of both curves, and the searches for lower electronic states (169 atoms): 1,410 s on 32 vCPUs (Intel Xeon 6975P-C).", "r²SCAN relaxation of the perfect supercell, and band edges in the primitive cell, in our DFT code (168 atoms): 36 s on 32 vCPUs (AMD EPYC)."]}